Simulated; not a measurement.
{"material": "amorphous Ge₄₄Se₃₅Te₂₁", "nominal_atomic_percent": {"Ge": 44.0, "Se": 35.0, "Te": 21.0}, "how_its_cells_were_made": "A learned potential (a NEP) cooled 6 melts of about 100 atoms (starting temperature 1200 K) at 0.7 K/ps, under 0.3 GPa, and another, PET-MAD, annealed them. VASP, in r²SCAN+rVV10 without spin, then relaxed each glass's atoms and volume at 0 K. The melts were cooled under a load, which was chosen to bring six trial glasses near their measured densities. So fast a quench leaves more disorder than a real glass has, and the composition may really crystallise or unmix.", "cell": "Number 6 of 6. One cell's values scatter about the glass's.", "atoms_in_the_cell": {"Ge": 44, "Se": 35, "Te": 21}, "structure": {"method": "A learned potential's quench, last relaxed in r²SCAN+rVV10 by our DFT code.", "cubic_cell_side_angstrom": 14.297, "positions_angstrom": {"Ge": [[10.97, 8.73, 11.78], [12.94, 5.99, 13.21], [11.16, 12.74, 12.89], [11.74, 9.21, 8.0], [1.39, 11.39, 5.88], [11.74, 5.69, 7.42], [11.71, 2.66, 12.8], [8.12, 12.51, 6.7], [5.7, 7.51, 7.38], [4.82, 6.38, 11.52], [11.77, 12.71, 5.75], [13.11, 14.29, 10.09], [1.23, 12.44, 14.19], [12.6, 8.33, 4.27], [8.92, 3.56, 6.22], [8.32, 0.48, 12.31], [7.67, 0.34, 3.88], [4.92, 4.12, 7.98], [6.39, 2.41, 13.89], [12.96, 1.62, 6.78], [5.11, 6.51, 5.17], [14.2, 8.61, 8.57], [4.56, 2.88, 11.11], [10.34, 2.82, 9.32], [8.35, 11.1, 10.99], [3.72, 9.55, 13.26], [4.62, 12.65, 4.54], [13.97, 2.4, 0.74], [2.31, 14.22, 7.45], [8.01, 12.55, 0.89], [1.5, 4.72, 6.5], [0.38, 3.9, 3.78], [1.39, 14.14, 3.26], [9.45, 10.93, 3.15], [6.48, 5.35, 1.84], [5.08, 7.32, 1.44], [1.34, 12.29, 11.7], [12.87, 9.51, 0.62], [13.23, 9.24, 12.46], [2.8, 5.06, 8.71], [7.75, 9.14, 7.49], [13.54, 6.17, 1.32], [6.12, 9.75, 13.29], [8.82, 7.48, 14.17]], "Se": [[9.83, 10.24, 13.2], [3.09, 0.45, 4.77], [3.57, 7.15, 13.78], [6.25, 14.15, 5.79], [6.36, 14.12, 1.96], [8.23, 2.62, 4.04], [9.59, 2.81, 11.66], [9.07, 1.59, 7.77], [1.09, 4.53, 1.38], [9.98, 8.69, 9.63], [0.27, 7.35, 12.02], [2.51, 4.14, 10.93], [9.62, 0.0, 0.08], [11.73, 3.77, 6.01], [8.37, 5.06, 0.5], [4.51, 1.17, 12.69], [12.71, 2.36, 9.24], [13.4, 4.08, 11.9], [10.86, 7.62, 6.25], [12.8, 0.55, 12.56], [10.2, 5.19, 9.17], [0.39, 8.28, 1.64], [6.82, 5.52, 8.18], [11.52, 3.3, 0.73], [1.0, 2.34, 7.1], [5.21, 1.99, 8.98], [13.82, 6.14, 8.42], [0.91, 11.82, 3.56], [10.65, 6.45, 12.51], [9.72, 13.41, 3.86], [11.82, 10.8, 4.1], [6.64, 9.18, 1.25], [6.26, 4.3, 12.01], [10.76, 11.35, 7.58], [0.09, 12.96, 7.16]], "Te": [[9.76, 13.37, 10.45], [4.83, 3.43, 1.58], [3.5, 7.74, 3.5], [4.2, 3.99, 5.45], [12.32, 5.24, 3.4], [2.95, 10.4, 10.94], [7.45, 10.41, 5.06], [3.75, 11.5, 6.97], [7.45, 6.26, 4.07], [2.89, 10.79, 1.04], [6.46, 12.3, 12.84], [10.88, 8.22, 1.74], [13.5, 1.34, 3.33], [13.11, 12.15, 0.95], [2.3, 0.33, 0.84], [3.4, 7.62, 8.71], [6.61, 11.28, 8.65], [13.31, 11.34, 10.91], [1.57, 0.28, 10.5], [0.59, 8.87, 5.93], [7.02, 8.09, 11.53]]}}, "density": {"method": "The volume that VASP's r²SCAN+rVV10 gave after the learned potential's quench.", "known_error": "It was about 4% under the measured density in 32 chalcogenide glasses and films.", "g_per_cm3": 4.91}, "thermal_conductivity": {"method": "Calculated by the harmonic theory of Allen and Feldman, in r²SCAN+rVV10 without spin, by our plane-wave PAW DFT code. That relaxed the cell's atoms again at its volume, to 0.003 eV/Å, and found its force constants by perturbation theory, at 300 eV and Γ. They were interpolated to 4×4×4 wavevectors, with the long-ranged forces of the Born charges. A mode's diffusivity sums its couplings to the others by the heat flux, and we gave that sum's delta function a Gaussian's standard deviation of 0.37 meV, which is four spacings of the lower half of the modes. The modes have Bose–Einstein statistics, and the structure is frozen at every temperature. Anharmonicity, the long free paths of sound waves, any electrons' heat and a film's interfaces are left out.", "known_error": "It usually reads low, and it failed its check on changes. For about 35 chalcogenide glasses and films at room temperature, it gave a median of about 0.75 of the measured value, and 0.6 to 1.15 for eight in ten. Most bulk selenides read about 0.7, as did Ge₂Sb₂Te₅, the best-measured film, while one laboratory's films and two Te-rich glasses mostly read high. It followed the changes among bulk Ge–Ga–Se glasses, but among like tellurides it did worse than assuming none. Other temperatures are unchecked, and many such glasses soften or crystallise below 600 K.", "at_300_k_w_per_m_k": 0.166, "along_x_y_and_z_at_300_k_w_per_m_k": [0.153, 0.166, 0.179], "by_temperature_w_per_m_k": {"100 K": 0.151, "150 K": 0.16, "200 K": 0.163, "250 K": 0.165, "300 K": 0.166, "400 K": 0.167, "500 K": 0.168, "600 K": 0.168}}, "dielectric_response": {"method": "Perturbation theory in r²SCAN+rVV10 by our DFT code, on one shifted k-point, with the ions' part from the harmonic modes at Γ. One soft mode can dominate that part in a cell.", "known_error": "These weren't checked against measurements, and defect levels in a quenched cell's gap can inflate them. In 99 chalcogenide cells the electronic constant was a median 6% above that of a method in VASP, and the static one 9%.", "electronic_dielectric_constant": 11.8, "static_dielectric_constant": 22.9, "mean_born_charges_e": {"Ge": 2.26, "Se": -1.94, "Te": -1.5}}, "run_times": ["r²SCAN+rVV10 relaxation, perturbation theory with a field and Allen–Feldman sums in our DFT code (100 atoms): 1,089 s on 16 vCPUs (AMD EPYC)."]}